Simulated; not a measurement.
{"formula": "Zr", "space_group": "P6/mmm", "property": "phonon-limited electrical resistivity", "method": {"name": "Harmonic phonons and their coupling to the electrons by linear response in r²SCAN, without spin–orbit coupling, and then the Boltzmann equation, whose result our own script scales to the converged plasma energy", "program": "dft", "known_error": "In our tests it gave 0.8 to 1.4 times the measured resistivities of 15 elements, and over twice that of Cd."}, "notes": ["The mesh of phonons stands for a supercell 13 Å wide. The electrons' smearing of 0.4 eV, with which the phonons were calculated, can hide a weak charge-density wave. For the sums over the Fermi surface, the phonons and their coupling were interpolated onto a much denser mesh.", "The resistivity that is given without an axis is the inverse of the conductivity's mean over directions, the mean free path is a mean too, and the plasma energy a root mean square.", "In our tests on 20 superconductors, λ in r²SCAN was typically 1.5 times the value inferred from experiment."], "caution": "Some of these results are doubtful; see the notes after them.", "values": {"resistivity_300K_microohm_cm": 41, "resistivity_by_axis_300K_microohm_cm": {"a": 42, "c": 39}, "resistivity_rise_300K_percent_per_K": 0.35, "resistivity_77K_microohm_cm": 7.0, "resistivity_of_8nm_wire_along_best_of_three_axes_300K_microohm_cm": 53, "current_weighted_mean_free_path_300K_nm": 3.7, "drude_lifetime_300K_fs": 7.5, "electronic_thermal_conductivity_by_wiedemann_franz_300K_W_per_m_K": 18, "plasma_energy_eV": 4.0, "plasma_energy_by_axis_eV": {"a": 4.0, "c": 4.0}, "root_mean_square_fermi_speed_1e6_m_per_s": 0.41, "states_of_both_spins_at_fermi_level_per_eV_per_atom": 0.84, "electron_phonon_coupling_lambda": 0.56, "transport_electron_phonon_coupling": 0.56, "phonon_energy_below_which_half_of_the_transport_coupling_lies_meV": 15, "phonon_energy_below_which_half_of_the_resistivity_at_77K_lies_meV": 14}, "measured": ["Measured on Zr (hcp, P63/mmc): electron–phonon coupling constant 0.41 (by McMillan's formula, Coulomb pseudopotential taken as 0.13).", "Measured on Zr (hcp, P63/mmc): electron–phonon coupling constant 0.41.", "Measured on Zr (hcp, P63/mmc): resistivity 40 μΩ cm (293 K).", "Measured on Zr (P63/mmc): resistivity 42.4 μΩ cm (295 K).", "Measured on Zr (α, hcp, P63/mmc): resistivity 41 μΩ cm (298 K).", "Measured on Zr (hcp, P63/mmc): resistivity 42.4 μΩ cm.", "Measured on Zr (hcp, P63/mmc): resistivity 41.7 μΩ cm (298 K).", "Measured on Zr (α, P63/mmc): resistivity 41 μΩ cm (293 K)."], "structure": {"cell": {"a": 5.039, "c": 3.157}, "sites": [["Zr", "1a", 0, 0, 0], ["Zr", "2d", "1/3", "2/3", 0.5]], "relaxed_in": "r²SCAN", "starting_structure": "a calculated one from the Materials Cloud three-dimensional crystals database, as copied in the data set Massive Atomic Diversity"}, "ground_state": {"method": "r²SCAN", "program": "dft", "energy_above_hull_meV_per_atom": 0, "magnetic_order": "none"}, "notes_on_the_results": {"notes": ["In μΩ cm, the resistivity is 1207 times the transport coupling, λ_tr, over the square of the plasma energy in eV, times 0.97 for how fully 300 K excites the phonons, and times 1.00 for the rest: the current favours the states that scatter least, and the bands change within kT of the Fermi level. The rise with temperature and the value at 77 K are by Ziman's formula, which at 77 K lay 10 to 80% above the full Boltzmann equation in our tests.", "The wire is a square one along c, the best of three directions at right angles, whose walls scatter every electron diffusely. Wires in other directions may differ: in our two tests on cubic metals, they gave up to 7% more in NiAl, and about twice as much in ReO₃.", "The mean free path isn't scaled to the converged plasma energy, and its convergence with the mesh for the Fermi surface wasn't checked. With an eighth of the points on the mesh for the Fermi surface, the resistivity comes out 3% higher, and changes by up to 5% along single directions, and the wire's differs by 4%. That is usually mostly the coarser mesh's own error, and no error bar. The full mesh's density of states is within 3% of the converged one. The phonons' own mesh wasn't refined. At q = (0.5, 0, 0) and q = (0.5, 0, 0.5) in the reciprocal axes of the cell that is given, where a distortion would double the primitive cell, the phonons are merely interpolated, so an instability there could be missed."]}, "run_times": {"this_property": ["r²SCAN single point (3 atoms, 175 k-points): 5 s on 4 vCPUs (AMD EPYC).", "r²SCAN relaxation (3 atoms, 768 k-points, 3 steps): 8 s on 4 vCPUs (AMD EPYC).", "r²SCAN relaxation (3 atoms, 3,549 k-points, 3 steps): 12 s on 16 vCPUs (Intel Xeon).", "r²SCAN DFPT electron–phonon coupling with its ground state, Boltzmann resistivity and Eliashberg equations (3 atoms, 972 k-points, 36-point q-mesh, 18,432-point fine k- and q-mesh): 18 min on 16 vCPUs (AMD EPYC).", "Together these used 4.9 vCPU-hours."]}}